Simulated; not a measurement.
{"formula": "Ni5Pd3", "space_group": "P4/mmm", "property": "electric field gradients and quadrupole couplings", "method": {"name": "r²SCAN", "program": "our DFT code", "known_error": "In our tests on 74 crystals, none a known magnet or with a U, 83 quadrupole couplings lay typically 10% from the measured ones, but small ones can be far off, and in four salts with nearly degenerate d orbitals Fe's Mössbauer splittings were mostly 1.6 to 3 times too large."}, "notes": ["The gradients are for atoms at rest. Vzz is the tensor's principal value of largest size. A coupling is the size of eQVzz/h, for the isotope's tabulated quadrupole moment Q (Stone, IAEA, INDC(NDS)-0833, 2021). A site's number counts its element's sites in the structure's order.", "The gradients are those of the magnetic state, whose order, uneven filling of the orbitals or slight distortion can give a site a gradient or an asymmetry that the structure's symmetry forbids. Where it makes a site's atoms differ, the largest is given. An NQR line leaves out the hyperfine field of that order, which would split it.", "The remaining notes are on the crystal's structure and ground state.", "r²SCAN can give a metal moments that are too large, or that the real one lacks, and can choose the wrong order."], "caution": "Some of these results are doubtful; see the notes after them.", "structure": {"cell": {"a": 2.633, "c": 14.163}, "sites": [["Ni", "1a", 0, 0, 0], ["Ni", "2g", 0, 0, 0.2229], ["Ni", "2h", 0.5, 0.5, 0.1129], ["Pd", "1b", 0, 0, 0.5], ["Pd", "2h", 0.5, 0.5, 0.3507]], "relaxed_in": "r²SCAN", "starting_structure": "a calculated one from the Alexandria database"}, "values": {"sites": {"Ni1": {"Vzz_1e21_V_per_m2": -2.21, "asymmetry": 0.0, "Vzz_axis": "along c", "isotope": "61Ni", "quadrupole_coupling_size_MHz": 8.65, "highest_NQR_line_MHz": 4.32}, "Ni2": {"Vzz_1e21_V_per_m2": 2.82, "asymmetry": 0.0, "Vzz_axis": "along c", "isotope": "61Ni", "quadrupole_coupling_size_MHz": 11.0, "highest_NQR_line_MHz": 5.52}, "Ni3": {"Vzz_1e21_V_per_m2": -1.93, "asymmetry": 0.0, "Vzz_axis": "along c", "isotope": "61Ni", "quadrupole_coupling_size_MHz": 7.57, "highest_NQR_line_MHz": 3.78}, "Pd1": {"Vzz_1e21_V_per_m2": -2.86, "asymmetry": 0.0, "isotope": "105Pd", "quadrupole_coupling_size_MHz": 45.7, "highest_NQR_line_MHz": 13.7}, "Pd2": {"Vzz_1e21_V_per_m2": -0.3, "asymmetry": 0.0, "isotope": "105Pd", "quadrupole_coupling_size_MHz": 4.81, "highest_NQR_line_MHz": 1.44}}}, "ground_state": {"method": "r²SCAN", "program": "our DFT code", "energy_above_hull_meV_per_atom": 48, "magnetic_order": "ferromagnetic", "kind_of_order_is_decided_in_this_method": false}, "notes_on_the_results": {"notes": ["By Löwdin's projections, Ni1's d orbitals hold 8.82 electrons, and dxy + dx²−y² − (dxz + dyz)/2 − dz² is −0.08, with z along the axis of Vzz; Ni2's d orbitals hold 8.76 electrons, and dxy + dx²−y² − (dxz + dyz)/2 − dz² is +0.10, with z along the axis of Vzz; Ni3's d orbitals hold 8.78 electrons, and dxy + dx²−y² − (dxz + dyz)/2 − dz² is −0.06, with z along the axis of Vzz. These counts move charge from anions to cations, so they compare only between sites with like neighbours, and to about 0.03 electron. A positive imbalance makes Vzz more positive, but uneven p orbitals, which aren't counted, often outweigh it.", "The gradient at Pd1 and Pd2 is what is left of large parts that cancel. In our repeats of gradients over 0.3 × 10²¹ V/m² that passed our other checks, our DFT code's and VASP's sizes differed by over a quarter at 3 of 36 sites of Pd and 12 of 55 of Pt.", "The gradient at Ni1, Ni2 and Ni3 is less sure than the known error says. In our repeats of gradients over 0.3 × 10²¹ V/m² that passed our other checks, our DFT code's and VASP's sizes differed by over a quarter at 17 of 48 sites of Ni and 12 of 44 of Ir, against 4% of all others.", "At Pd1 and Pd2, a coarser mesh of k-points may change the gradient by up to a quarter, or by 0.04 × 10²¹ V/m² where it is small.", "The remaining notes are on the crystal's structure and ground state.", "The magnetic order is undecided, since the lowest states are too close to rank with confidence."]}, "run_times": {"this_property": ["Our DFT code, r²SCAN single point with electric field gradients, 2 runs (8 atoms, spin-polarised): 30 s (1,944 k-points) and 2.4 min (3,872 k-points) on 16 vCPUs.", "Our DFT code, r²SCAN single point (8 atoms, 900 k-points, spin-polarised): 2.1 min on 4 vCPUs (AMD EPYC).", "Together these used 54 vCPU-minutes."]}}